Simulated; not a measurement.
{"formula": "LaAg2F8", "space_group": "I422", "property": "a calculation that gave no result", "of": {"calculation": "magnetocrystalline anisotropy", "settings": {"functional": "r2SCAN", "self-consistent": false}}, "method": {"name": "magnetocrystalline anisotropy, for the crystal as relaxed in r²SCAN", "program": "dft"}, "notes": ["The remaining notes are on the crystal's structure and ground state.", "Without a U, r²SCAN can turn an insulating oxide or halide with moments into a metal.", "r²SCAN can give a metal moments that are too large, or that the real one lacks, and can choose the wrong order."], "caution": "The crystal's structure or ground state is in some doubt; see the notes after the results.", "structure": {"cell": {"a": 5.62, "c": 11.165}, "sites": [["Ag", "4d", 0, 0.5, 0.25], ["La", "2a", 0, 0, 0], ["F", "16k", 0.1709, 0.3073, 0.8738]], "relaxed_in": "r²SCAN", "starting_structure": "a calculated one from the Alexandria database"}, "ground_state": {"method": "r²SCAN", "program": "dft", "energy_above_hull_meV_per_atom": 75, "magnetic_order": "ferromagnetic", "kind_of_order_is_decided_in_this_method": false}, "notes_on_the_results": {"notes": ["The anisotropy is not settled, since the spins' response to spin–orbit coupling could not be solved.", "The remaining notes are on the crystal's structure and ground state.", "The magnetic order is undecided, since the lowest states are too close to rank with confidence.", "The ground state's Fermi level lies about 0.2 eV above a gap of about 1.0 eV, with 1 electron between them for every 11 atoms, and about 0.1 eV below a gap of about 0.4 eV, with 1 hole between them for every 11 atoms."]}, "run_times": {"this_calculation": ["r²SCAN single point with force-theorem magnetic anisotropy, stopped by an error (11 atoms, 245 k-points, spin-polarised): 42 s on 16 vCPUs (AMD EPYC)."]}}